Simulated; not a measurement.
{"formula": "Zr2CoN", "space_group": "Cmcm", "property": "magnetic ordering temperature, exchange couplings and magnons", "method": {"name": "r²SCAN linear response, with a classical Monte Carlo", "program": "The DFT code and UppASD 6.0.2"}, "notes": ["The spins are turned slightly, with all the electrons free to relax, and the energy is mapped on E = −Σ J e·e over pairs of unit vectors, so a positive J favours parallel spins.", "The model leaves out anisotropy, which can hold a collinear order against a small gain.", "The Curie–Weiss temperature is much rougher than an ordering temperature, and can have the wrong sign where couplings compete.", "A coupling's neighbours are the number of such pairs that an atom of its first site has, on average.", "The remaining notes are on the crystal's structure and ground state.", "r²SCAN can give a metal moments that are too large, or that the real one lacks, and can choose the wrong order."], "caution": "Some of these results are doubtful; see the notes after them.", "structure": {"cell": {"a": 3.381, "b": 20.344, "c": 3.349}, "sites": [["Zr", "4c", 0, 0.0845, 0.25], ["Zr", "4c", 0, 0.3035, 0.25], ["Co", "4c", 0, 0.4605, 0.25], ["N", "4c", 0, 0.1947, 0.25]], "relaxed_in": "r²SCAN", "starting_structure": "a calculated one from the Alexandria database"}, "values": {"neel_temperature_K": null, "mean_field_temperature_K": null, "curie_weiss_temperature_K": 311, "model_keeps_the_order": false, "magnon_bandwidth_meV": null, "mean_spins_with_what_they_induce_μB": {"Co": 0.88}, "chief_couplings": [{"pair": "Co–Co", "distance_Å": 2.32, "neighbours": 2, "spins": "parallel", "J_meV": 52.2}, {"pair": "Co–Co", "distance_Å": 3.35, "neighbours": 2, "spins": "parallel", "J_meV": 6.4}, {"pair": "Co–Co", "distance_Å": 3.38, "neighbours": 2, "spins": "opposed", "J_meV": -0.24}, {"pair": "Co–Co", "distance_Å": 4.1, "neighbours": 4, "spins": "opposed", "J_meV": -2.1}, {"pair": "Co–Co", "distance_Å": 4.76, "neighbours": 4, "spins": "opposed", "J_meV": -4.2}, {"pair": "Co–Co", "distance_Å": 5.27, "neighbours": 2, "spins": "parallel", "J_meV": 4.6}, {"pair": "Co–Co", "distance_Å": 6.76, "neighbours": 2, "spins": "parallel", "J_meV": -6.1}, {"pair": "Co–Co", "distance_Å": 8.89, "neighbours": 4, "spins": "half opposed", "J_meV": 0.6}]}, "ground_state": {"method": "r²SCAN", "program": "dft", "energy_above_hull_meV_per_atom": 86, "magnetic_order": "antiferromagnetic"}, "notes_on_the_results": {"notes": ["In this calculation it is a metal.", "All of one atom's couplings add up to: Co +142 meV. In such a sum each counts as positive where it favours this order. The model fades them out between 12 and 24 Å, and each sum is of the faded ones, though the chief couplings are given whole. In the model, parallel spins lie 31 meV per spin above this order, with the structure held.", "Cooled in UppASD, the model ends in a spiral or canted state, 8.2 meV per spin below this order. That gain is 10.3% of the cooled state's energy. In that state the Co–Co pairs at 4.76 Å that are opposed in this order have a mean cosine of −0.50, and the Co–Co pairs at 6.76 Å that are parallel in this order have a mean cosine of −0.50.", "In a classical Monte Carlo (UppASD) the cooled state orders at 328 K, against 615 K in mean field. Since that state isn't the collinear order that was calculated, neither of its temperatures is given as a value. Couplings from small turns may not hold so far from the calculated order, so they suggest only that turning some spins would lower it. In one direction its order has next to no stiffness, since its layers or chains are hardly coupled or since couplings cancel, and a lone layer or chain of such spins never quite orders. So the Monte Carlo's figure is only an estimate: the temperature at which the order spreads across the finite sample that was simulated, or across one of its layers. Whether and where the real crystal orders would depend on its anisotropy and on quantum fluctuations, which are left out.", "The response is on a k-mesh of 384 points, with a smearing of 0.1 eV.", "A metal's distant couplings converge slowly. In our test on 142 metals of up to 16 atoms, by the force theorem, a k-mesh 1.5 times as fine, with the couplings faded out by 36 Å, changed the mean-field temperature by a median 1%. It changed those stiffnesses and magnon speeds that we would give as values by a median 3%, and one in ten by over 14%, and it reversed the order's stability against small turns in 9 of the metals."]}, "run_times": {"this_property": ["r²SCAN single point (16 atoms, 60 k-points, spin-polarised, light settings): 49 s on 4 vCPUs (Intel Xeon).", "r²SCAN single point with exchange couplings (16 atoms, 384 k-points, spin-polarised): 13 min on 16 vCPUs (Intel Xeon).", "UppASD, classical Heisenberg Monte Carlo temperature scan with the model's ground state (4 spins and 2,028 couplings per cell, supercells of some thousands of spins): 15 min on 2 vCPUs (Intel Xeon).", "Together these used 4.0 vCPU-hours."]}}